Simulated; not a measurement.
{"formula": "CuPd2F6", "space_group": "C2/c", "property": "magnetic ground state among collinear orders", "method": {"name": "r²SCAN+rVV10", "program": "dft", "known_error": "On insulators without a U in our tests, it told rightly whether a magnet has a net moment or is an antiferromagnet in 124 of 135, missed measured ordered moments by 0.4 μB on average, and gave an order to 9 of 22 that really have none. Its competing phases and elements may have used any of our builds. Put on one zero, their energies agreed within 0.13 meV per atom in nine of ten, but about one magnetic run in fifty ended in another state."}, "notes": ["The moments are spins alone, and a site's is that within a sphere whose radius is about 0.4 of its atom's shortest bond.", "A label such as F2 counts that element's sites, in the structure's order.", "Without a U, the gap in r²SCAN+rVV10 of a compound with moments on an open d shell can be several times too narrow."], "caution": "Some of these results are doubtful; see the notes after them.", "structure": {"cell": {"a": 10.39, "b": 8.506, "c": 5.84, "beta": 110.55}, "sites": [["Cu", "4e", 0, -0.0049, 0.25], ["Pd", "8f", 0.2346, 0.4148, 0.7575], ["F", "8f", 0.1178, 0.4966, 0.9379], ["F", "8f", 0.126, 0.1609, 0.9268], ["F", "8f", 0.132, 0.1526, 0.4]], "relaxed_in": "r²SCAN+rVV10", "starting_structure": "a calculated one from the Alexandria database"}, "values": {"magnetic_order": "antiferromagnetic", "kind_of_order_is_decided_in_this_method": false, "net_moment_μB_per_formula_unit": 0.0, "site_moments_μB": {"Cu": [0.68, -0.68], "F2": [0.06, -0.06], "F3": [0.07, -0.07]}, "list_of_orders": [{"order": "spins opposed in half of the Cu–Cu pairs at 2.92 Å, all at 6.50 Å and half at 6.71 Å", "energy_meV_per_magnetic_atom": -0.6}, {"order": "spins opposed in all of the Cu–Cu pairs at 2.92 Å, half at 6.50 Å and half at 6.71 Å", "energy_meV_per_magnetic_atom": -0.5}, {"order": "the ground state's order (spins opposed in all of the Cu–Cu pairs at 2.92 Å, all at 6.50 Å and none at 6.71 Å)", "energy_meV_per_magnetic_atom": -0.5}, {"order": "spins opposed in all of the Cu–Cu pairs at 2.92 Å, none at 6.50 Å and all at 6.71 Å", "energy_meV_per_magnetic_atom": -0.5}, {"order": "parallel spins", "energy_meV_per_magnetic_atom": 0}]}, "ground_state": {"method": "r²SCAN+rVV10", "program": "dft", "energy_above_hull_meV_per_atom": 163}, "notes_on_the_results": {"notes": ["By their coarse meshes of k-points, the list's energies can be several meV off.", "The lowest orders that were compared lie within 1 meV per magnetic atom of each other, so in this method the crystal would order only below about 10 K, if at all, unless other pairs of spins couple more strongly.", "The magnetic order is undecided, since the lowest states are too close to rank with confidence. One of them has a net moment of 1.0 μB per formula unit, and the values are for another. Spins are opposed in all of the Cu–Cu pairs at 2.92 Å. The spins form alternating (001) layers, 2.7 Å apart.", "This is the lowest state found from 16 collinear starts. The list's distances and energies, per Cu, are from rougher runs with fewer k-points, on the structure relaxed from parallel spins. With the full k-points, and relaxed only where that promised a gain, this state lies 0.5 meV per Cu below parallel spins. Relaxing this order promised next to no gain, so its structure is the one to which the parallel start relaxed. The order that is lowest in the list has no final run to set against this one, so the pattern of the opposed spins is in doubt. The gap depends on the order: in r²SCAN+rVV10 and on the same k-points, another state, with a net moment of 1.0 μB per formula unit, has a gap that is 0.15 eV narrower. The list leaves out further states, from −0.4 up."]}}